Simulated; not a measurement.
{"formula": "Cs2Pb(SO4)2", "space_group": "R-3m", "property": "electric field gradients and quadrupole couplings", "method": {"name": "r²SCAN", "program": "dft", "known_error": "In our tests on 74 crystals, 83 quadrupole couplings of various elements lay typically 10% from the measured ones, and within 25% four times in five, though small ones can be far off."}, "notes": ["The gradients are for atoms at rest. Vzz is the tensor's principal value of largest size. A coupling is the size of eQVzz/h, for the isotope's tabulated quadrupole moment Q (Stone, IAEA, INDC(NDS)-0833, 2021). A site's number counts its element's sites in the structure's order.", "Spin–orbit coupling is left out, which can move the gradients at and beside Pb. In our tests it moved some heavy elements' by next to nothing, and Bi's in Bi₂Se₃ by over half.", "We haven't compared a gradient at Pb with measurement, so the known error doesn't cover it.", "The remaining notes are on the crystal's structure and ground state.", "The gap in r²SCAN is typically 20 to 30% too narrow, by our tests.", "With spin–orbit coupling a gap in r²SCAN is usually too narrow, so it needn't be nearer the real one than the gap without."], "values": {"sites": {"Cs": {"Vzz_1e21_V_per_m2": -2.36, "asymmetry": 0.0, "isotope": "133Cs", "quadrupole_coupling_size_MHz": 0.195, "highest_NQR_line_MHz": 0.042}, "Pb": {"Vzz_1e21_V_per_m2": -10.8, "asymmetry": 0.0}, "S": {"Vzz_1e21_V_per_m2": -1.18, "asymmetry": 0.0, "isotope": "33S", "quadrupole_coupling_size_MHz": 1.98, "highest_NQR_line_MHz": 0.988}, "O1": {"Vzz_1e21_V_per_m2": 12.9, "asymmetry": 0.0, "Vzz_axis": "along c (towards a neighbouring S)", "isotope": "17O", "quadrupole_coupling_size_MHz": 7.98, "highest_NQR_line_MHz": 2.39}, "O2": {"Vzz_1e21_V_per_m2": 13.4, "asymmetry": 0.14, "Vzz_axis": "towards a neighbouring S", "isotope": "17O", "quadrupole_coupling_size_MHz": 8.31, "highest_NQR_line_MHz": 2.48}}}, "structure": {"cell": {"a": 5.715, "c": 23.186}, "sites": [["Cs", "6c", 0, 0, 0.203], ["Pb", "3a", 0, 0, 0], ["S", "6c", 0, 0, 0.3916], ["O", "6c", 0, 0, 0.3284], ["O", "18h", 0.1417, 0.8583, 0.5861]], "relaxed_in": "r²SCAN", "starting_structure": "a calculated one, made by putting other elements into a structure from the Materials Project or the Crystallography Open Database and relaxing it with the learned potential PET-OMat"}, "ground_state": {"method": "r²SCAN", "program": "dft", "energy_above_hull_meV_per_atom": 11, "magnetic_order": "none"}, "notes_on_the_results": {"notes": ["By Löwdin's projections, O1's p orbital along the axis of Vzz holds 1.44 electrons, and the two across it 1.78 each on average; O2's p orbital along the axis of Vzz holds 1.43 electrons, and the two across it 1.77 each on average. These counts move charge from anions to cations, so they compare only between sites with like neighbours, and to about 0.03 electron. In our tests such counts followed large changes of a gradient, but not always those of about 10%."]}, "run_times": {"this_property": ["r²SCAN single point with electric field gradients (13 atoms, 196 k-points): 14 s on 4 vCPUs (Intel Xeon).", "r²SCAN single point (13 atoms, 196 k-points): 10 s on 4 vCPUs (AMD EPYC).", "Together these used 96 vCPU-seconds."]}}